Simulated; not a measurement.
{"formula": "Ca2La8Cr5Ti5O30", "space_group": "P-1", "property": "refractive index and optical absorption", "method": {"name": "r²SCAN+U by independent particles, moved to HSE06's gap, without excitons, local fields, phonons or spin–orbit coupling", "program": "dft", "known_error": "We have no test on magnets, and in our tests on 54 other crystals with direct gaps over 1.2 eV, it missed the refractive index measured below the gap by 3% on average."}, "notes": ["HSE06 can hold up moments and open a false gap in a compound that is really a metal, as many with one d electron or a mixed valence are.", "The onsets share the error of HSE06's gap. In our tests on 44 magnetic insulators of 3d metals, HSE06 missed the measured gap, mostly an edge of absorption, by 0.7 eV on average, and was usually too wide.", "Coordinates of k are in the reciprocal axes of the conventional cell.", "The remaining notes are on the crystal's structure and ground state.", "In our tests on oxides, the gap in r²SCAN with a U missed measured ones by 0.5 eV on average, and was about as often too wide as too narrow.", "r²SCAN+U can choose the wrong magnetic order, or give one to a crystal that really has none."], "caution": "Some of these results are doubtful; see the notes after them.", "structure": {"cell": {"a": 5.544, "b": 5.568, "c": 22.478, "alpha": 89.9, "beta": 97.37, "gamma": 119.9}, "sites": [["Ca", "2i", 0.0984, 0.5457, 0.6584], ["La", "2i", 0.1042, 0.0539, 0.1493], ["La", "2i", 0.2854, 0.143, 0.4471], ["La", "2i", 0.3017, 0.6529, 0.9502], ["La", "2i", 0.5028, 0.2552, 0.753], ["Cr", "1a", 0, 0, 0], ["Cr", "2i", 0.1995, 0.601, 0.8007], ["Cr", "2i", 0.4011, 0.7002, 0.0993], ["Ti", "1g", 0, 0.5, 0.5], ["Ti", "2i", 0.201, 0.0986, 0.3001], ["Ti", "2i", 0.4072, 0.205, 0.602], ["O", "2i", -0.0568, 0.2631, 0.7476], ["O", "2i", 0.0988, 0.1184, 0.6458], ["O", "2i", 0.0727, 0.8218, 0.7514], ["O", "2i", 0.1313, 0.7805, 0.0495], ["O", "2i", 0.1124, 0.4962, 0.1519], ["O", "2i", 0.2576, 0.3425, 0.0523], ["O", "2i", 0.1704, 0.8847, 0.5436], ["O", "2i", 0.2592, 0.6875, 0.4412], ["O", "2i", 0.2944, 0.4185, 0.5467], ["O", "2i", 0.3284, 0.3789, 0.8506], ["O", "2i", 0.3093, 0.0952, 0.9528], ["O", "2i", 0.4566, 0.9432, 0.8535], ["O", "2i", 0.3357, 0.4628, 0.3454], ["O", "2i", 0.4917, 0.3065, 0.2453], ["O", "2i", 0.4866, 0.029, 0.3497]], "relaxed_in": "r²SCAN+U (U = 1 eV on Cr and 1.4 eV on Ti)", "starting_structure": "a calculated one from the Materials Project"}, "values": {"refractive_index_at_long_wavelengths": 2.38, "electronic_permittivity": 5.68, "refractive_index_at_589_nm": 1.86, "refractive_index_at_589_nm_by_polarisation": {"at 27° from c": 1.74, "at 37° from a": 1.87, "at 18° from b": 1.96}, "birefringence_at_long_wavelengths": 0.037, "birefringence_at_589_nm": 0.223, "abbe_number": null, "onset_of_direct_absorption_at_1_per_μm_eV": 1.45, "onset_above_band_gap_eV": 0.37, "onset_of_direct_absorption_at_10_per_μm_eV": 1.59, "direct_absorption_at_589_nm_per_μm": 7.3, "efficiency_of_an_ideal_solar_cell_0.5_μm_thick_by_direct_absorption_percent": 21.0}, "ground_state": {"method": "r²SCAN+U", "program": "dft", "energy_above_hull_meV_per_atom": 11, "magnetic_order": "ferrimagnetic"}, "notes_on_the_results": {"notes": ["Every transition is moved up by 0.73 eV, which makes the least direct gap 1.45 eV, as in HSE06. The band gap in HSE06 is 1.08 eV, and without phonons nothing is absorbed between the two.", "The transition across r²SCAN+U's least direct gap, at a point near k = (−0.5, 0.23, 0.33), is weak: its Kane energy 2|p|²/m is 0.03 eV, as a mean over polarisations. No transition at that point up to 3.0 eV higher has a mean Kane energy of 1 eV.", "The polarisations' onsets lie close together: their spread, from where one reaches 1 per μm to where all do, is 0.03 eV.", "Up to 8 eV, the mean ε₂, smoothed by 0.1 eV, has peaks of 3.7 at 1.8 eV, 0.50 at 3.3 eV and 6.2 at 6.7 eV.", "Light of 589 nm lies above the direct gap, so the index there is the real part of a complex one, which we haven't tested and which can change fast with the wavelength. The mean index doesn't rise from 656 nm to 486, where it is 2.17 and 2.16, so it has no Abbe number.", "Sunlight (AM1.5G) offers 44.7 mA/cm² above the band gap of 1.08 eV, of which a film 500 nm thick on a mirror, with no reflection at its front, absorbs 29.5 by direct transitions. With only the radiative loss of a perfect absorber with that gap, a film's efficiency would be 21.0%. With so indirect a gap a real film also absorbs with a phonon's help, as silicon does, and could be far more efficient. That is as uncertain as the absorption near the edge.", "The shift exceeds the gap that it corrects, so the strength of the absorption near the edge is uncertain. Where that absorption is strong, the index is uncertain too, even at long wavelengths. In a magnet one shift for all transitions is crude, and those within an ion's own shell, which colour many such crystals, are missing. r²SCAN+U misplaces the f levels of La, so the transitions from or to them are unreliable.", "The remaining notes are on the crystal's structure and ground state.", "The crystal's relaxation moved far from the starting structure.", "The lowest calculated mixture of competing phases rests on the fitted energy of Cr, with which that metal's compounds are usually off by 0.1 eV for each of its atoms, and seldom by over 0.3. Alloys and other metal-rich compounds of Cr are left out in r²SCAN+U, and one of them might lower the mixture."]}, "run_times": {"this_property": ["HSE06 single point with band energies (50 atoms, 16 k-points, bands at 8 k-points, spin-polarised): 3.5 min on 32 vCPUs (Intel Xeon).", "r²SCAN+U single point with independent-particle optics (50 atoms, 98 k-points, 500 bands, k·p interpolation between the k-points, spin-polarised): 6.3 min on 16 vCPUs (AMD EPYC).", "r²SCAN+U single point with independent-particle optics (50 atoms, 98 k-points, 1 k-point for the optics, 218 empty bands, spin-polarised): 10 min on 16 vCPUs (AMD EPYC).", "Together these used 6.3 vCPU-hours."]}}